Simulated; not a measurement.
{"material": "amorphous SiO₂/largely crystalline HfO₂ with an oxide layer of 75% Ac and 25% Gd", "family": "dipole layers between amorphous silica and largely crystalline hafnia", "design": {"dopant": "Gd", "codopant": "Ac", "share": 75}, "added_cations_1e14_per_cm2": {"Ac": 5.44, "Gd": 1.81}, "method": "Learned potentials made this structure. NEP89 quenched the two films, and PET-MAD relaxed them, and then, with every mass set to 25 u, melted the middle of the stack at 5000 K, held it at 3200 K for 4.5 ps, cooled it to 1400 K in 9 ps and then to 100 K, and relaxed it. r²SCAN in VASP at 420 eV (PAW, Γ point, dipole correction) then relaxed it for up to 12 steps, towards 0.12 eV/Å. Atoms tagged 0 stayed where the potentials put them, and those tagged 2 moved as one body. A threshold shift is the vacuum step of a blank, which is the same stack with a layer of HfO₂, less this stack's. The learned potential is poor for open 4f shells, so it melted Y in place of Gd, and only the DFT relaxation tells the two apart. There Gd is trivalent, with its 4f electrons held in the core, so their levels are left out of the gap. Our DFT code has no PAW file of Eu, Gd or Yb with 4f in the core, so VASP calculated these cells. The undoped ones are our DFT code's.", "check_against_measurements": "This method missed its check: for six elements, differences between mean shifts were 0.32 V off, where 0.25 was allowed and predicting no change gives 0.44. That supports a large change's direction, and not its size. The other quantities are unchecked. No measured shift was compared for Ac. Measured with Gd alone, in other stacks: about −0.35 V from a cap of unknown dose, though +0.11 V without the gate's silicon overlayer (Caraveo-Frescas et al., Applied Physics Letters, 2012).", "limits": "There is no silicon channel, gate metal or fixed charge, and the layer was put at the interface by hand. The potentials have no explicit long-range electrostatics. PET-MAD's energies favour large dipoles more than r²SCAN's do, so it probably exaggerates differences between layers. The slab's free faces can set its gap. The melt's height is fixed by an assumed volume for each oxide, which the added thickness mostly repeats.", "note": "This is one small glass. Its step scatters from glass to glass by 0.6 to 1.2 V, depending on the layer, so only the mean of many is a prediction. A state's shares are of its weight inside VASP's PAW spheres, and another division would give other shares.", "zero_of_the_shifts": "The blank only adds HfO₂ to HfO₂, which should shift nothing, yet its vacuum step lies 0.26 ± 0.05 V from that of the stack with no layer, for an unknown cause. So the zero of these shifts is unsure by about that much, and those from the blank were mostly more negative than the measured ones.", "threshold_shift_of_all_cells_V": {"mean": -0.62, "standard_error": 0.065, "cells": 128, "mean_from_the_stack_with_no_layer": -0.355}, "r2SCAN": {"vacuum_step_hafnia_less_silica_eV": -0.274, "slab_gap_eV": 3.61, "highest_filled_state_shares": {"O": 0.92, "Si": 0.0, "Hf": 0.06, "Ac": 0.01, "Gd": 0.01}, "lowest_empty_state_shares": {"O": 0.4, "Si": 0.12, "Hf": 0.23, "Ac": 0.23, "Gd": 0.02}, "threshold_shift_V": -1.517, "largest_force_left_eV_per_angstrom": 0.121, "dopants": {"Ac": {"effective_coordination_number": 5.38, "oxygen_bond_angstrom": 2.506, "share_of_its_oxygens_on_Si": 0.25, "share_of_its_oxygens_on_Hf": 0.79}, "Gd": {"effective_coordination_number": 5.68, "oxygen_bond_angstrom": 2.275, "share_of_its_oxygens_on_Si": 0.08, "share_of_its_oxygens_on_Hf": 0.83}}, "Si_O_Si_bridges": 45, "oxygens_on_one_Si": 6, "O_O_bonds": 0}, "structure_from_the_learned_potentials": {"cell_angstrom": [10.5, 10.5, 30.0], "elements": "O O Si O Si O Si O O O O Si O Si O O Si O O O O O O Si O O O O Si O O O Si Si Si O O Si O O Si O Si O O Si Si O O Si O Si Si O Si Si O O O O O O O O O O O Si O O Si Si Hf O O Hf O Hf Hf O O O O O O Hf O Hf O O O O O Hf Hf O Hf Hf O O Hf Hf O O Hf Hf Hf O O Hf O Hf O O O O O O Hf Hf O O O Hf O Hf O O O O O O O O O O O O Hf O O O Hf Hf O Ac O Ac Ac Gd O O Ac O O O O O Gd O Ac O O Ac", "tags": "11100011000100101010111111001111011110100100110001010000101110011011010122222211221222221121222212211121121121211122221212121121112111112112112111111111111111111111", "positions_angstrom": [[7.182, 2.672, 10.44], [0.783, 2.544, 14.187], [1.142, 6.03, 10.88], [10.055, 2.446, 9.108], [4.059, 4.326, 6.158], [10.076, 6.903, 7.95], [3.662, 6.091, 12.423], [7.994, 1.3, 12.571], [9.13, 8.247, 6.071], [6.52, 6.773, 7.913], [8.006, 0.011, 6.003], [4.859, 8.7, 11.283], [5.602, 4.932, 6.092], [1.937, 6.441, 5.85], [1.295, 7.337, 9.911], [5.473, 0.71, 6.74], [6.659, 5.323, 12.083], [7.048, 4.171, 8.145], [7.563, 6.638, 12.405], [9.766, 10.467, 7.856], [9.042, 0.372, 10.337], [5.364, 8.214, 9.831], [4.059, 10.081, 11.544], [3.274, 0.125, 12.877], [4.857, 3.074, 9.334], [0.356, 6.282, 12.243], [3.003, 5.303, 5.312], [2.064, 6.485, 7.475], [9.058, 0.213, 11.927], [7.621, 4.088, 12.6], [2.14, 3.049, 9.557], [3.918, 7.599, 11.957], [3.913, 1.186, 6.584], [7.654, 8.115, 11.75], [6.331, 3.743, 9.534], [6.246, 8.859, 12.166], [2.661, 5.45, 11.31], [9.46, 9.825, 6.366], [6.334, 5.086, 10.498], [7.665, 1.368, 8.198], [1.809, 9.397, 6.107], [7.903, 7.902, 10.149], [6.841, 5.403, 7.089], [6.835, 9.361, 8.116], [8.712, 9.176, 12.361], [0.614, 3.28, 10.017], [6.793, 7.977, 8.972], [0.389, 10.054, 5.582], [3.007, 0.001, 5.875], [5.074, 2.318, 14.101], [3.948, 2.685, 5.866], [3.409, 2.987, 8.581], [1.074, 7.456, 8.31], [0.328, 6.162, 5.545], [9.141, 1.09, 8.872], [9.542, 6.713, 6.423], [3.942, 3.354, 14.55], [3.537, 4.511, 7.639], [6.339, 1.441, 18.807], [5.66, 2.508, 12.603], [0.393, 4.876, 9.989], [3.166, 1.264, 8.03], [1.465, 8.93, 7.67], [0.407, 2.877, 11.597], [2.501, 9.613, 13.819], [2.218, 7.992, 5.345], [10.458, 0.505, 12.643], [7.168, 2.601, 12.053], [8.254, 5.712, 6.31], [2.39, 1.385, 12.379], [6.946, 0.243, 7.246], [0.889, 1.826, 12.752], [9.843, 8.773, 24.251], [2.839, 2.275, 22.682], [8.088, 4.679, 24.677], [8.091, 0.865, 23.162], [9.837, 2.278, 22.679], [4.59, 0.865, 23.165], [3.86, 4.452, 19.032], [7.896, 1.11, 20.891], [2.839, 7.523, 22.666], [1.091, 9.917, 24.683], [9.298, 9.046, 19.516], [8.094, 9.922, 24.683], [9.841, 4.996, 22.863], [6.341, 8.774, 24.255], [6.339, 10.25, 22.873], [1.092, 6.111, 23.145], [1.94, 3.518, 19.473], [7.668, 3.917, 20.874], [4.587, 9.921, 24.688], [0.135, 6.235, 16.163], [9.846, 7.524, 22.663], [2.841, 3.529, 24.264], [6.34, 3.532, 24.259], [8.088, 2.236, 24.634], [2.771, 1.994, 20.572], [9.839, 3.53, 24.261], [9.842, 10.25, 22.867], [5.981, 4.142, 19.184], [7.89, 0.09, 19.101], [10.062, 7.393, 20.562], [4.592, 2.234, 24.639], [1.136, 6.224, 21.086], [6.627, 5.67, 20.342], [1.091, 0.864, 23.161], [0.964, 5.174, 17.682], [2.56, 0.664, 18.947], [1.09, 7.475, 24.621], [0.807, 10.143, 18.998], [1.091, 4.673, 24.679], [5.512, 7.527, 17.664], [4.284, 3.416, 20.741], [4.58, 0.923, 20.929], [6.341, 4.997, 22.857], [8.093, 7.481, 24.616], [6.336, 2.276, 22.678], [2.842, 4.994, 22.865], [2.825, 7.304, 20.384], [8.091, 6.114, 23.143], [3.942, 8.293, 18.919], [4.592, 4.678, 24.679], [10.054, 6.068, 18.932], [2.84, 8.772, 24.253], [0.486, 3.31, 17.061], [9.646, 1.698, 16.976], [1.086, 2.23, 24.636], [4.61, 6.164, 20.767], [8.429, 3.09, 17.605], [4.72, 5.658, 17.566], [6.343, 7.527, 22.664], [6.49, 9.227, 18.726], [6.911, 8.037, 16.269], [4.402, 7.442, 15.804], [1.326, 8.71, 20.388], [7.028, 6.597, 18.642], [4.594, 7.48, 24.616], [4.329, 10.178, 16.636], [6.187, 2.503, 20.569], [2.84, 10.248, 22.869], [8.311, 6.474, 21.057], [1.004, 1.151, 21.027], [4.591, 6.113, 23.144], [4.299, 5.416, 15.497], [4.157, 2.917, 17.774], [2.549, 2.122, 16.275], [0.794, 8.606, 17.744], [2.413, 8.718, 15.992], [0.678, 5.022, 14.15], [4.635, 10.438, 18.845], [0.836, 0.501, 16.796], [2.444, 6.027, 18.852], [8.995, 7.685, 17.325], [6.1, 4.751, 15.495], [8.248, 0.16, 16.941], [6.166, 1.955, 15.247], [2.942, 6.0, 13.872], [5.157, 5.448, 12.732], [6.377, 3.368, 17.102], [9.814, 1.123, 18.888], [6.262, 9.991, 15.227], [2.46, 4.815, 16.286], [4.383, 0.803, 13.917], [9.851, 3.16, 20.419]]}, "structure_after_r2SCAN": {"cell_angstrom": [10.5, 10.5, 30.0], "elements": "O O Si O Si O Si O O O O Si O Si O O Si O O O O O O Si O O O O Si O O O Si Si Si O O Si O O Si O Si O O Si Si O O Si O Si Si O Si Si O O O O O O O O O O O Si O O Si Si Hf O O Hf O Hf Hf O O O O O O Hf O Hf O O O O O Hf Hf O Hf Hf O O Hf Hf O O Hf Hf Hf O O Hf O Hf O O O O O O Hf Hf O O O Hf O Hf O O O O O O O O O O O O Hf O O O Hf Hf O Ac O Ac Ac Gd O O Ac O O O O O Gd O Ac O O Ac", "tags": "11100011000100101010111111001111011110100100110001010000101110011011010122222211221222221121222212211121121121211122221212121121112111112112112111111111111111111111", "positions_angstrom": [[7.224, 2.646, 10.411], [0.777, 2.295, 14.13], [1.134, 6.035, 10.869], [10.055, 2.446, 9.108], [4.059, 4.326, 6.158], [10.076, 6.903, 7.95], [3.653, 6.001, 12.382], [8.113, 1.302, 12.536], [9.13, 8.247, 6.071], [6.52, 6.773, 7.913], [8.006, 0.011, 6.003], [4.834, 8.626, 11.222], [5.602, 4.932, 6.092], [1.937, 6.441, 5.85], [1.297, 7.346, 9.897], [5.473, 0.71, 6.74], [6.651, 5.269, 12.083], [7.048, 4.171, 8.145], [7.498, 6.625, 12.398], [9.766, 10.467, 7.856], [8.975, 0.303, 10.28], [5.351, 8.126, 9.783], [3.971, 9.97, 11.334], [3.262, 0.03, 12.701], [4.878, 3.055, 9.313], [0.368, 6.283, 12.232], [3.003, 5.303, 5.312], [2.064, 6.485, 7.475], [9.08, 0.152, 11.871], [7.642, 4.052, 12.574], [2.132, 3.066, 9.52], [3.968, 7.521, 11.984], [3.913, 1.186, 6.584], [7.63, 8.091, 11.73], [6.354, 3.721, 9.538], [6.224, 8.86, 12.085], [2.657, 5.43, 11.225], [9.46, 9.825, 6.366], [6.367, 5.062, 10.482], [7.665, 1.368, 8.198], [1.809, 9.397, 6.107], [7.911, 7.883, 10.132], [6.841, 5.403, 7.089], [6.835, 9.361, 8.116], [8.696, 9.137, 12.356], [0.613, 3.296, 10.011], [6.793, 7.977, 8.972], [0.389, 10.054, 5.582], [3.007, 0.001, 5.875], [5.083, 2.081, 13.998], [3.948, 2.685, 5.866], [3.42, 2.987, 8.589], [1.074, 7.456, 8.31], [0.328, 6.162, 5.545], [9.141, 1.09, 8.872], [9.542, 6.713, 6.423], [3.909, 3.067, 14.461], [3.537, 4.511, 7.639], [6.38, 1.02, 18.673], [5.706, 2.414, 12.535], [0.372, 4.886, 9.963], [3.166, 1.264, 8.03], [1.465, 8.93, 7.67], [0.45, 2.879, 11.592], [2.402, 9.55, 13.595], [2.218, 7.992, 5.345], [10.55, 0.387, 12.417], [7.217, 2.557, 12.033], [8.254, 5.712, 6.31], [2.454, 1.355, 12.225], [6.946, 0.243, 7.246], [0.945, 1.71, 12.649], [9.825, 8.265, 24.12], [2.822, 1.768, 22.551], [8.07, 4.172, 24.546], [8.074, 0.358, 23.031], [9.82, 1.77, 22.548], [4.572, 0.358, 23.034], [3.837, 3.995, 19.051], [7.837, 0.565, 20.796], [2.822, 7.016, 22.535], [1.073, 9.41, 24.552], [9.256, 8.586, 19.4], [8.076, 9.414, 24.552], [9.824, 4.488, 22.732], [6.324, 8.267, 24.124], [6.322, 9.743, 22.742], [1.075, 5.604, 23.014], [1.966, 3.094, 19.575], [7.674, 3.427, 20.744], [4.57, 9.413, 24.557], [-0.006, 5.783, 16.072], [9.828, 7.016, 22.532], [2.824, 3.021, 24.133], [6.323, 3.024, 24.128], [8.071, 1.728, 24.504], [2.771, 1.493, 20.47], [9.822, 3.022, 24.13], [9.825, 9.742, 22.736], [5.944, 3.687, 19.132], [7.862, -0.368, 18.976], [10.03, 6.924, 20.436], [4.575, 1.726, 24.508], [1.101, 5.768, 20.977], [6.614, 5.19, 20.257], [1.073, 0.357, 23.03], [0.932, 4.784, 17.57], [2.458, 0.21, 18.831], [1.073, 6.968, 24.49], [0.732, 9.681, 18.868], [1.074, 4.166, 24.548], [5.424, 7.054, 17.581], [4.323, 2.886, 20.699], [4.572, 0.415, 20.812], [6.323, 4.489, 22.726], [8.076, 6.974, 24.486], [6.318, 1.769, 22.548], [2.825, 4.486, 22.734], [2.791, 6.854, 20.256], [8.074, 5.607, 23.012], [3.956, 7.858, 18.879], [4.575, 4.17, 24.548], [10.03, 5.653, 18.822], [2.823, 8.265, 24.122], [0.49, 2.861, 17.279], [9.622, 1.292, 16.867], [1.069, 1.723, 24.505], [4.558, 5.651, 20.654], [8.381, 2.754, 17.171], [4.686, 5.117, 17.453], [6.325, 7.019, 22.534], [6.448, 8.809, 18.466], [6.763, 7.592, 16.148], [4.212, 7.076, 15.868], [1.28, 8.221, 20.209], [6.948, 6.127, 18.557], [4.577, 6.973, 24.486], [4.128, 9.94, 16.444], [6.201, 2.017, 20.456], [2.823, 9.741, 22.739], [8.301, 5.975, 20.948], [1.0, 0.663, 20.93], [4.574, 5.605, 23.013], [4.185, 5.09, 15.407], [4.083, 2.446, 17.814], [2.532, 1.729, 16.202], [0.734, 8.22, 17.557], [2.24, 8.432, 15.701], [0.637, 4.763, 14.049], [4.58, 10.054, 18.656], [0.766, 0.119, 16.575], [2.43, 5.568, 18.749], [8.873, 7.244, 17.191], [6.025, 4.541, 15.289], [8.26, -0.278, 16.823], [6.153, 1.691, 15.146], [2.907, 5.855, 13.808], [5.126, 5.321, 12.659], [6.306, 3.149, 16.957], [9.736, 0.697, 18.771], [6.217, 9.697, 15.269], [2.328, 4.426, 16.105], [4.457, 0.564, 13.704], [9.92, 2.742, 20.307]]}, "run_times": ["melt and quench of 2 cells with the learned potential PET-MAD, 64 runs (164 atoms): 2,941 to 5,178 s each on 4 vCPUs (AMD EPYC, Intel Xeon).", "r²SCAN relaxation in VASP, 128 runs (164 atoms): 1,108 to 4,688 s each on 16 vCPUs (AMD EPYC, Intel Xeon).", "HSE06 single point in VASP, 4 runs (164 atoms): 1,620 to 2,258 s each on 16 vCPUs (AMD EPYC, Intel Xeon)."]}